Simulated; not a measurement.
{"formula": "C12H14Cl4N4O2Pt", "space_group": "P-1", "property": "band gap", "method": {"name": "HSE06, without phonons or spin–orbit coupling, but for the values that name the coupling", "program": "dft", "known_error": ""}, "notes": ["If this gap lies between the filled and the empty d levels of Pt, excitations within that shell can absorb light far below it.", "The change that spin–orbit coupling makes to the gap is from HSE06 made self-consistent with it.", "Coordinates of k are in the reciprocal axes of the conventional cell."], "structure": {"cell": {"a": 6.832, "b": 7.326, "c": 8.307, "alpha": 89.14, "beta": 73.75, "gamma": 88.23}, "sites": [["Pt", "1a", 0, 0, 0], ["C", "2i", 0.0107, 0.3226, 0.6556], ["C", "2i", 0.0946, 0.7671, 0.4403], ["C", "2i", 0.0876, 0.6388, 0.1775], ["C", "2i", 0.2277, 0.3804, 0.5914], ["C", "2i", 0.2934, 0.8143, 0.3665], ["C", "2i", 0.2875, 0.6876, 0.1096], ["O", "2i", 0.3031, 0.4667, 0.6853], ["N", "2i", 0.3301, 0.3366, 0.4345], ["N", "2i", 0.3833, 0.7724, 0.2056], ["H", "2i", 0.0297, 0.8003, 0.5716], ["H", "2i", 0.0063, 0.5708, 0.1029], ["H", "2i", 0.2675, 0.2678, 0.3574], ["H", "2i", 0.3855, 0.884, 0.4316], ["H", "2i", 0.3722, 0.6645, 0.9802], ["H", "2i", 0.4726, 0.3879, 0.3865], ["H", "2i", 0.4694, 0.1874, 0.8473], ["Cl", "2i", 0.2033, 0.1886, 0.1016], ["Cl", "2i", 0.2687, 0.9517, 0.7622]], "relaxed_in": "r²SCAN+rVV10", "starting_structure": "a measured one from the Crystallography Open Database"}, "values": {"band_gap_eV": 2.74, "gap_type": "indirect", "valence_top_at": "zone-boundary point k = (0.5, 0.5, 0.5)", "conduction_bottom_at": "zone-boundary point k = (0.5, 0, 0.5)", "least_direct_gap_eV": 2.79, "least_direct_gap_at": "zone-boundary point k = (0.5, 0, 0.5)", "band_gap_with_spin_orbit_eV": 2.47, "gap_type_with_spin_orbit": "indirect, but nearly direct", "least_direct_gap_with_spin_orbit_eV": 2.48}, "ground_state": {"method": "r²SCAN+rVV10", "program": "dft", "energy_above_hull_meV_per_atom": 199, "band_gap_eV": 1.75, "band_gap_with_spin_orbit_eV": 1.5, "magnetic_order": "none"}, "run_times": {"this_property": ["HSE06 single point with band energies, 2 runs (37 atoms): 27 s (12 k-points, bands at 3 k-points) and 35 s (24 k-points, bands at 4 k-points) on 16 vCPUs (Intel Xeon).", "HSE06+SOC single point with band energies (37 atoms, 12 k-points, bands at 3 k-points): 61 s on 32 vCPUs (AMD EPYC).", "Together these used 49 vCPU-minutes."]}}